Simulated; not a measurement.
{"formula": "PdCu3Ga8", "space_group": "Pm-3m", "property": "orbital make-up of the electronic states", "method": {"name": "r²SCAN, with Löwdin's projections of the states", "program": "our DFT code", "known_error": "In our tests on 61 crystals, our DFT code and VASP agreed within 0.05 eV on a centre and 1 point on a share nine times in ten, but another choice of orbitals often changes a share by 10 to 60% of itself, and typically moves a centre by 0.1 eV, or by 0.3 for an early metal's d and 0.7 for a metal's p."}, "notes": ["Our DFT code projects the states on free atoms' orbitals, made orthogonal by Löwdin's method, and our own script averages over energy, so counts and shares are approximate.", "A shell's centre is the mean energy of the middle 80% of its filled states, over all its element's atoms, and its marks are the means around their 10% and 90% points. Its count includes its share of the bonds, so a formally empty shell has one too.", "Energies are from the Fermi level, and states are counted down to −12 eV, or −17 for Ga 4s and Ga 4p. A shell may have gaps between its marks, so its centre is a mean and needn't be a level. Weight in a distant band can pull a mark far out, and the centre too.", "Densities of states are of both spins, and are converged to about 5%, except beside narrow peaks and in dips. Those at the Fermi level are averaged over about 0.1 eV, so beside a steep edge they take in its tail.", "The rest of the states lies in shells that aren't named, such as most elements' outer s, or in no orbital, as between the atoms. Most metals' empty p shells aren't projected on, so their neighbours' counts and shares take in part of that weight."], "structure": {"cell": {"a": 5.793}, "sites": [["Pd", "1a", 0, 0, 0], ["Cu", "3c", 0, 0.5, 0.5], ["Ga", "8g", 0.2549, 0.2549, 0.2549]], "relaxed_in": "r²SCAN", "starting_structure": "a calculated one from the Alexandria database"}, "values": {"filled_shells": {"Pd 4d": {"electrons_per_atom": 9.2, "centre_eV": -3.99, "lower_mark_eV": -5.7, "upper_mark_eV": -2.4}, "Cu 3d": {"electrons_per_atom": 9.6, "centre_eV": -3.96, "lower_mark_eV": -4.9, "upper_mark_eV": -3.1}, "Ga 4s": {"electrons_per_atom": 1.1, "centre_eV": -6.45, "lower_mark_eV": -9.8, "upper_mark_eV": -1.6}, "Ga 4p": {"electrons_per_atom": 2.1, "centre_eV": -3.75, "lower_mark_eV": -8.4, "upper_mark_eV": -0.7}}, "states_at_the_fermi_level_per_eV_per_atom": 0.29, "mean_states_per_eV_per_atom_in_ranges_from_the_fermi_level": {"−1.5 to 0 eV": 0.35, "−0.3 to 0 eV": 0.3, "0 to 0.3 eV": 0.28, "0 to 1.5 eV": 0.28}, "shares_at_the_fermi_level_percent": {"Ga 4p": 64, "Ga 4s": 18, "Cu 3d": 8, "Pd 4d": 4, "the rest": 6}, "states_at_the_fermi_level_per_eV_per_atom_of_its_element": {"Pd 4d": 0.13, "Cu 3d": 0.094, "Ga 4s": 0.08, "Ga 4p": 0.28}}, "ground_state": {"method": "r²SCAN", "program": "our DFT code", "energy_above_hull_meV_per_atom": 0, "magnetic_order": "none"}, "notes_on_the_results": {"notes": ["Within 1.5 eV of the Fermi level the density of states, per eV and atom and averaged over about 0.1 eV, is highest (0.45) at −1.45 eV. Within 1.5 eV of the Fermi level it is lowest (0.25) at +0.90 eV."]}, "run_times": {"this_property": ["Our DFT code, r²SCAN single point with density of states (12 atoms, 6×6×6 k-mesh, 12×12×12 k-mesh for the density of states): 48 s on 4 vCPUs (AMD EPYC)."]}}